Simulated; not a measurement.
{"formula": "ScNi5", "space_group": "P6/mmm", "property": "surface energy and work function", "of": {"face": "(0 0 0 1)", "terminations": ["3 Ni, with ScNi2 at 1.96 Å beneath it as cut", "ScNi2, with 3 Ni at 1.96 Å beneath it as cut"]}, "method": {"name": "r²SCAN on a slab", "program": "dft", "known_error": "In our r²SCAN tests on four faces of Fe and Ni, work functions were 0.25 to 1.0 eV too low, and Fe's mean surface energy matched measurement; other magnets' are untested."}, "notes": ["The slab was started in the crystal's magnetic order, and no other was tried at the face.", "The surface stress is rough: in our test on one face of a metal, it went from 0.8 to 1.9 N/m with the mesh and the thickness.", "The moments are sizes, for each element's outermost atoms, however deep those lie. Each is within a sphere whose radius is about 0.4 of its atom's shortest bond, so a change in that bond at the face changes the value by that alone.", "The cut breaks 31.3 Ni–Ni (2.38 Å) and 31.3 Sc–Ni (3.06 Å) bonds per nm², for the two new faces together.", "The slab's two sides differ, so its energy and stress are their means, and any pair of numbers is in the order of the terminations.", "The slab is bare and stoichiometric. A learned potential (PET-OMat) chose its cut and starting positions, from which r²SCAN relaxed it, with its middle held. A reconstruction may have been missed, and no other thickness was tried.", "The remaining notes are on the crystal's structure and ground state.", "r²SCAN can give a metal moments that are too large, or that the real one lacks, and can choose the wrong order."], "structure": {"cell": {"a": 4.701, "c": 3.916}, "sites": [["Sc", "1a", 0, 0, 0], ["Ni", "2c", "1/3", "2/3", 0], ["Ni", "3g", 0.5, 0, 0.5]], "relaxed_in": "r²SCAN", "starting_structure": "a measured one from the Crystallography Open Database", "slab": {"atoms": 18, "thickness_A": 11.7, "surface_cell": {"a": 4.7, "b": 4.7, "gamma": 120.0}}}, "values": {"mean_surface_energy_J_per_m2": 2.23, "work_function_eV": [4.82, 4.7], "mean_tensile_surface_stress_averaged_over_directions_N_per_m": 1.2, "outer_atoms_move_out_from_slab_middle_A": [{"Ni": -0.05}, {"Sc": -0.4, "Ni": 0.02}], "moment_within_spheres_of_topmost_atoms_μB": [{"Ni": 0.67}, {"Ni": 0.43}], "their_moment_within_spheres_in_the_crystal_μB": [{"Ni": 0.52}, {"Ni": 0.4}]}, "ground_state": {"method": "r²SCAN", "program": "dft", "energy_above_hull_meV_per_atom": 14, "magnetic_order": "ferromagnetic"}, "run_times": {"this_property": ["The learned potential PET-OMat, first guess at the structure, which DFT may not use (6 atoms): 12 s on 4 vCPUs (AMD EPYC).", "The learned potential PET-OMat, screening and relaxations of candidate slabs, 3 runs (at most 96 atoms): from 65 s (1 face) to 4.7 min (12 faces) on 16 vCPUs (AMD EPYC), summing to 7.0 min.", "r²SCAN relaxation in a fixed cell, 5 runs (spin-polarised, cell with vacuum, 4 steps): from 21 s (18 atoms, 64 k-points) to 4.8 min (48 atoms, 24 k-points) on 16 vCPUs (AMD EPYC), summing to 11 min.", "r²SCAN single point, 8 runs (spin-polarised): from 25 s (18 atoms, 144 k-points, cell with vacuum) to 9.8 min (48 atoms, 54 k-points, cell with vacuum) on 16 vCPUs (AMD EPYC), summing to 23 min.", "r²SCAN single point, 2 runs (6 atoms, spin-polarised): 18 s (2,448 k-points) and 77 s (2,688 k-points) on 4 vCPUs (AMD EPYC).", "Together these used 11 vCPU-hours.", "These runs were for 5 cuts of its faces together."]}}